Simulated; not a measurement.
{"formula": "PrLuSe3", "space_group": "Cmcm", "property": "band gap", "method": {"name": "HSE06, without phonons or spin–orbit coupling", "program": "our DFT code", "known_error": "In our tests on six semiconductors with 4f electrons in the core, HSE06's gap was narrower than the measured one, mostly an edge of absorption, by 0.35 eV on average and by up to 0.6."}, "notes": ["HSE06's band edges were sought on its k-mesh, at points where the ground state's bands lie at or near their edges, and where its own levels pointed to a narrower gap. So a place that symmetry doesn't fix is usually taken from those bands, and is only rough.", "Real 4f levels can lie within the gap, and absorb light below it.", "Coordinates of k are in the reciprocal axes of the conventional cell.", "The remaining notes are on the crystal's structure and ground state.", "Pr is calculated as trivalent, with its 4f electrons held in the core, so their moment and levels are left out. Its PAW file is pslibrary's, regenerated with an added f projector that was set by agreement with VASP."], "caution": "The crystal's structure or ground state is in some doubt; see the notes after the results.", "structure": {"cell": {"a": 4.02, "b": 13.026, "c": 9.926}, "sites": [["Pr", "4c", 0, 0.2522, 0.25], ["Lu", "4a", 0, 0, 0], ["Se", "4c", 0, 0.9163, 0.25], ["Se", "8f", 0, 0.3573, 0.5613]], "relaxed_in": "r²SCAN+rVV10", "starting_structure": "a measured one from the Crystallography Open Database"}, "values": {"band_gap_eV": 1.08, "gap_type": "indirect", "valence_top_at": "Γ", "conduction_bottom_at": "zone-boundary point k = (0, 1, 0)", "least_direct_gap_eV": 1.57, "least_direct_gap_at": "near k = (0, 0.67, 0)"}, "measured": ["The measured optical gap is 1.56 eV, at an unstated temperature, by diffuse reflectance, taken here to be of the form with space group Cmcm (Jin et al., Inorganic Chemistry, 2007). The calculation holds the 4f electrons of Pr in the core, and so leaves out their levels, which may set a measured gap.", "A measured optical gap includes the effect of vibrations, which usually narrow it, by as much as 1 eV in the widest gaps. The exciton's binding lowers it too, and only some calculations include that. It can lie above a calculated one where the gap is indirect or forbidden, or where it is read from a Tauc plot, which depends on the kind of transition that is assumed."], "ground_state": {"method": "r²SCAN+rVV10", "program": "our DFT code", "energy_above_hull_meV_per_atom": 0, "band_gap_eV": 0.69, "magnetic_order_without_4f_moments": "none"}, "notes_on_the_results": {"notes": ["The remaining notes are on the crystal's structure and ground state.", "Learned potentials relaxed some other structures of this formula and put them higher, and DFT didn't calculate them, so one may still be lower."]}, "run_times": {"this_property": ["Our DFT code, HSE06 single point with band energies (10 atoms, 81 k-points, bands at 3 k-points): 1.9 min on 16 vCPUs (AMD EPYC)."]}}